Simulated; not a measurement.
{"formula": "Sr3Ti2O7", "space_group": "I4/mmm", "property": "doping limits", "method": {"name": "r²SCAN supercells of the charged native defects, at one k-point, corrected for their size, and set against HSE06's band edges, with the energies of some that come near setting a limit from a larger supercell of 240 atoms", "program": "VASP 6.6.1, with our DFT code for the band edges and the permittivity, and pydefect 0.10.1 for the correction", "known_error": "Where two crystals' limits differed by 0.75 eV or more, the one with the lower value had reached the higher measured carrier density in 26 of 26 p-type pairs, mostly against three oxides, and 36 of 47 n-type ones, and in wide gaps the limits can be too hopeful by 0.7 eV or more."}, "notes": ["The limits are from vacancies of Sr, Ti and O; interstitial Sr, Ti and O; the antisites O on Sr, O on Ti, Sr on O, Ti on O, Ti on Sr and Sr on Ti. Net charges are in brackets, with any spin. With its electrons paired, each is taken at its usual charges, or, if it has none, at growing charges of both signs, up to one that is too great for it, and beyond 4 only as far as its ions' full charges lead. Unpaired electrons are tried where one of those states has a level for them. A listed state needn't be the defect's stable one anywhere in the gap, and at a high charge may include carriers that the host traps beside it. The supercell has 108 atoms, and its images lie 11.7 Å apart. There, at one mean-value k-point, away from Γ, VASP relaxed 95 defect structures with PBEsol, and then, with r²SCAN, each defect's best at each charge that it held. A relaxation stops, often at its first step in the second functional, once it is predicted to gain under 4 meV more in the first or 8 meV in the second, and that gain is counted. One that runs out of steps may have up to 50 meV left. The size correction (after Kumagai and Oba) uses a static permittivity of 28 to 183 by axis.", "A limit is the Fermi level at which the first of these native defects costs nothing, and says nothing of whether a dopant dissolves or is shallow.", "Aligned by the mean electrostatic potential, HSE06's valence-band top lies 0.71 eV below r²SCAN's, and its conduction-band bottom 0.41 eV above r²SCAN's, whose gap is 2.33 eV with the supercell's settings. HSE06 can make a gap this wide too narrow, and both limits too hopeful. In our tests the limits were up to 0.7 eV too hopeful in main-group oxides and nitrides, and the gaps fell shortest in salts, while those of titanates and a tantalate were about right. The chemical potentials are bounded by the crystal's competing phases, calculated in our DFT code with r²SCAN at 0 K, and by O₂ at 1000 K and 1 bar, with free energies from CODATA and the NIST-JANAF tables. Any lower form of its own formula is ignored.", "The remaining notes are on the crystal's structure and ground state.", "The gap in r²SCAN is typically 20 to 30% too narrow, by our tests."], "structure": {"cell": {"a": 3.902, "c": 20.343}, "sites": [["Sr", "2a", 0, 0, 0], ["Sr", "4e", 0, 0, 0.1843], ["Ti", "4e", 0, 0, 0.4024], ["O", "2b", 0, 0, 0.5], ["O", "4e", 0, 0, 0.3064], ["O", "8g", 0, 0.5, 0.0961]], "relaxed_in": "r²SCAN", "starting_structure": "a measured one from the Crystallography Open Database"}, "values": {"host_band_gap_eV": 3.44, "p_type_limit_above_valence_band_eV": 1.29, "n_type_limit_below_conduction_band_eV": -1.34, "growth_for_these_limits": "the best for each doping"}, "ground_state": {"method": "r²SCAN", "program": "our DFT code", "energy_above_hull_meV_per_atom": 0, "magnetic_order": "none"}, "notes_on_the_results": {"notes": ["With r²SCAN, VASP also relaxed the defects that come within 0.2 eV of setting a limit in a larger supercell, of 240 atoms whose images lie 15.3 Å apart, and corrected them likewise. That changed their energies by +0.02 eV for the O vacancy (2+), 0.00 eV for the Ti vacancy (4−) and −0.02 eV for the Sr vacancy (2−). The results include those changes, while the structures and the other defects' energies are the first cell's. The first cell alone gave a p-type limit of 1.30 eV and an n-type limit of −1.34 eV. In our tests, doubling the cell once more moved such defects' pinning levels by 0.03 eV on average, either way, and by 0.16 at most.", "p-type limit: 1.29 eV, counted from the valence-band top into the gap. With the Fermi level there, the O vacancy (2+) costs nothing. This is in the growth that favours p-type doping most, with chemical potentials, counted from the elements at 0 K, of −5.00 eV for Sr, −9.01 eV for Ti and −1.10 eV for O, in equilibrium with O₂ gas at 1000 K and 1 bar and solid Sr₂TiO₄ from the Materials Project.", "In that growth, with the Fermi level at the valence-band top, the formation energies, in the order in which the donors would pin it, are −2.59 eV for the O vacancy (2+), −3.48 eV for Ti on O (6+), −1.64 eV for interstitial Ti (4+), −0.61 eV for Ti on Sr (2+), 0.09 eV for Sr on O (4+), 2.63 eV for Ti on O (5+, spin 1/2), 1.35 eV for interstitial Sr (2+) and 5.62 eV for Ti on O (4+). For a lower form of Ti on O (4+) there is only a rough estimate from PBEsol, by which it would pin the Fermi level later. Around the O vacancy (2+), its 2 nearest Ti (at first 1.98 Å away) move about 0.2 Å outwards.", "n-type limit: −1.34 eV, counted from the conduction-band bottom into the gap, and so inside the band. Only with the Fermi level there would the Ti vacancy (4−) cost nothing. This is in the growth that favours n-type doping most, with chemical potentials, counted from the elements at 0 K, of −0.61 eV for Sr, −0.22 eV for Ti and −5.50 eV for O, in equilibrium with solid Sr₂TiO₄ from the Materials Project and solid Ti₂O from the Materials Project.", "In that growth, with the Fermi level at the conduction-band bottom, the formation energies, in the order in which the acceptors would pin it, are 5.36 eV for the Ti vacancy (4−), 2.74 eV for the Sr vacancy (2−), 8.01 eV for O on Sr (4−), 4.06 eV for interstitial O (2−), 7.62 eV for the Ti vacancy (3−, spin 1/2), 5.20 eV for Sr on Ti (2−), 10.98 eV for O on Ti (4−), 8.50 eV for O on Sr (3−, spin 1/2), 13.18 eV for O on Ti (3−, spin 1/2), 9.03 eV for O on Sr (2−), 5.42 eV for interstitial O (−, spin 1/2), 7.33 eV for Sr on Ti (−, spin 1/2), 15.91 eV for O on Ti (2−), 10.68 eV for O on Sr (−, spin 1/2) and 17.89 eV for O on Ti (−, spin 1/2). Around the Ti vacancy (4−), its 6 nearest O (at first 1.95 to 1.98 Å away) move by 0.1 to 0.3 Å outwards.", "O on Sr (2+), O on Sr (+), O on Ti (2+) and O on Ti (+) are left out, since each doesn't hold that charge here, and takes electrons from the valence band or from distant atoms. Sr on O (2+), Ti on O (2+), O on Ti (6−), O on Ti (5−), Sr on O (2−), Sr on O (−), Ti on O (2−) and Ti on O (−) are left out, since each doesn't hold that charge here, and gives electrons to the conduction band or to distant atoms. Whether a defect holds a charge was tested only in PBEsol or r²SCAN, so a state that is left out might be held with the Fermi level between r²SCAN's band edge and HSE06's. The n-type limit lies beyond r²SCAN's own band edge, so such a state could pin the Fermi level sooner. Far inside a band, a charge state that wasn't calculated can form first. So may one that the defect doesn't hold at the band's edge. Such a limit can therefore be too hopeful, by up to about 1 eV."]}, "run_times": {"this_property": ["Our DFT code, r²SCAN single point (12 atoms, 64 k-points): 7 s on 4 vCPUs (AMD EPYC).", "Our DFT code, HSE06 single point with band energies (12 atoms, 64 k-points, bands at 4 k-points): 12 min on 16 vCPUs (AMD EPYC).", "Our DFT code, r²SCAN single point with band energies (12 atoms, 144 k-points, bands at 4 k-points): 9 s on 4 vCPUs (AMD EPYC).", "Our DFT code, r²SCAN DFPT Γ-point phonons, permittivity and Born charges with their ground state (12 atoms, 100 k-points, further k-points of its own for the field's response): 16 s on 16 vCPUs (AMD EPYC).", "pydefect, finite-size charge corrections, 121 runs: 2 to 6 s each on 4 vCPUs, summing to 5.4 min.", "Its runs, timed or not, include those on the perfect crystal, and any on an element, but not those behind its hull of competing phases."]}}